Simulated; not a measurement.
{"formula": "CoAsS", "space_group": "Pmn2_1", "property": "point defect", "of": {"defect": "N on S's site"}, "method": {"name": "r²SCAN supercell at one k-point, searched from several starting structures in PBEsol, corrected for its size, and set against HSE06's band edges", "program": "VASP 6.6.1, with our DFT code for the band edges and the permittivity, and pydefect 0.10.1 for the correction", "known_error": "Twenty-four acceptors' levels were 0.26 eV from measured ones on average, and mostly too deep; formation energies were 0.5 eV off for Schottky and Frenkel pairs, nearly all in halides, and a like calculation of neutral oxygen vacancies was 0.8 eV off; those tests had no host whose gap r²SCAN closes."}, "notes": ["This method can miss carriers that trap themselves on low-spin Co in its oxides, so it may miss one on Co here, and a shallow level may in truth be deep.", "N₂ is taken as no richer than at 1000 K and 1 bar, and all else is at 0 K.", "Only the nearest neighbours are listed, so longer bonds may be left out. HSE06 may make the gap of a non-magnetic compound of Co far too wide, as it does pyrite's by over 1 eV, so levels may lie nearer one edge or both than is given. The edges' error also passes into the formation energies of charged states, and of those with a shallow or localised carrier."], "caution": "Some of these results are doubtful; see the notes after them.", "structure": {"cell": {"a": 3.467, "b": 4.585, "c": 5.546}, "sites": [["Co", "2a", 0, 0.2388, 0], ["As", "2a", 0, 0.4585, 0.3758], ["S", "2a", 0, 0.0512, 0.6258]], "relaxed_in": "r²SCAN", "starting_structure": "a measured one from the Crystallography Open Database"}, "values": {"host_band_gap_eV": 0.82, "stable_charges": [0, -1], "transition_levels": [{"charges": "0/-1", "above_valence_band_eV": 0.01, "below_conduction_band_eV": 0.8, "kind": "shallow acceptor"}], "formation_energy_with_fermi_level_at_valence_band_top_eV": {"0": 2.8, "-1": 2.81}, "formation_energy_with_fermi_level_in_mid_gap_eV": 2.41, "growth_for_these_energies": {"favours_the_defect": "most", "chemical_potentials_from_elements_at_0_K_eV": {"N": -1.03, "S": -1.03}, "in_equilibrium_with": ["elemental Co", "N₂ gas at 1000 K and 1 bar", "solid CoAs₂ from the Materials Project"]}}, "ground_state": {"method": "r²SCAN", "program": "our DFT code", "energy_above_hull_meV_per_atom": 0, "magnetic_order": "none"}, "notes_on_the_results": {"notes": ["Charges from +1 to −1 were calculated, in a supercell of 60 atoms whose images lie 10.0 Å apart. There, at one mean-value k-point, away from Γ, VASP relaxed nine defect structures with PBEsol, and then, with r²SCAN, the best at each charge that the defect held. A relaxation stops, often at its first step in the second functional, once it is predicted to gain under 4 meV more in the first or 8 meV in the second, and that gain is counted. One that runs out of steps may have up to 50 meV left. The size correction (after Kumagai and Oba) uses a static permittivity of 20 to 23 by axis. That permittivity may not be converged.", "Aligned by the mean electrostatic potential, HSE06's valence-band top lies 0.28 eV below r²SCAN's, and its conduction-band bottom 0.50 eV above r²SCAN's, whose gap is 0.04 eV with the supercell's settings. Since its bands meet or nearly do, r²SCAN's edges needn't be the same states as HSE06's, so whatever rests on them is rough. Unless it is said below, a deep level stays put while those edges move, so its depth changes by that edge's shift.", "The level (0/−1) is shallow: no deeper state of its hole was found by a search that began in PBEsol, and a hydrogen-like model with a calculated band mass of 0.5 free-electron masses binds it by roughly 0.014 eV.", "At a charge of −1, it has 1 As at 1.89 Å and 3 Co at 2.13 to 2.28 Å, where S had 3 Co at 2.25 to 2.29 Å and 1 As at 2.33 Å.", "These numbers aren't settled, and are only for information. With the Fermi level at the valence-band top, the formation energy came out at 3.67 eV at a charge of +1.", "The remaining notes are on the crystal's structure and ground state.", "The crystal's relaxation began in space group P2_1 with 6 atoms in the primitive cell, and ended within 0.03 Å of the higher symmetry of space group Pmn2_1.", "In r²SCAN, a gap as narrow as this crystal's is often half the real one, or less."]}, "run_times": {"this_property": ["Our DFT code, r²SCAN single point (6 atoms, 96 k-points): 7 s on 4 vCPUs (AMD EPYC).", "Our DFT code, HSE06 single point with band energies (6 atoms, 192 k-points, bands at 5 k-points): 79 s on 16 vCPUs (AMD EPYC).", "Our DFT code, HSE06 single point (6 atoms, 192 k-points): 46 s on 16 vCPUs (AMD EPYC).", "Our DFT code, r²SCAN single point with band energies (6 atoms, 250 k-points, bands at 4 k-points): 9 s on 4 vCPUs (AMD EPYC).", "Our DFT code, r²SCAN DFPT Γ-point phonons, permittivity and Born charges with their ground state (6 atoms, 240 k-points, further k-points of its own for the field's response): 31 s on 16 vCPUs (AMD EPYC).", "pydefect, finite-size charge corrections, 8 runs: 2 to 3 s each on 4 vCPUs (AMD EPYC), summing to 17 s.", "Its runs, timed or not, include those on the perfect crystal, and any on an element, but not those behind its hull of competing phases."]}}